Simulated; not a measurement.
{"formula": "Mg4Se3S", "space_group": "Pmn2_1", "property": "effective masses", "method": {"name": "r²SCAN+rVV10 without spin–orbit coupling or phonons, as the bare bands' conductivity masses, averaged over each edge's carriers at 300 K", "program": "The DFT code and BoltzTraP2 26.3.1", "known_error": "In our tests against HSE06 with spin–orbit coupling, r²SCAN's mean masses were 8% off for the electrons of 12 semiconductors and 13% off for the holes of nine, which were mostly too light."}, "notes": ["A carrier's mass is the harmonic mean over directions.", "The distance to the next band is the least at one k-point, among the states within 0.1 eV of the edge.", "The remaining notes are on the crystal's structure and ground state.", "The gap in r²SCAN+rVV10 is typically 20 to 30% too narrow, by our tests."], "caution": "The crystal's structure or ground state is in some doubt; see the notes after the results.", "values": {"electron_mass_mₑ": 0.24, "electron_masses_by_direction_mₑ": {"along c": 0.23, "along b": 0.24, "along a": 0.24}, "electron_density_of_states_mass_mₑ": 0.23, "effective_density_of_conduction_states_at_300_K_per_cm3": 2.8e+18, "conduction_bottom_at": "Γ", "distance_to_the_next_conduction_band_eV": 1.16, "hole_mass_mₑ": 1.5, "hole_masses_by_direction_mₑ": {"along c": 0.76, "along a": 2.7, "along b": 3.3}, "hole_density_of_states_mass_mₑ": 2.1, "effective_density_of_valence_states_at_300_K_per_cm3": 7.4e+19, "valence_top_at": "Γ", "distance_to_the_next_valence_band_eV": 0.0}, "structure": {"cell": {"a": 8.321, "b": 7.206, "c": 6.701}, "sites": [["Mg", "2a", 0, 0.1542, 0], ["Mg", "2a", 0, 0.8302, 0.4825], ["Mg", "4b", 0.243, 0.6711, 0.0005], ["Se", "2a", 0, 0.1629, 0.6163], ["Se", "4b", 0.2492, 0.3322, 0.1168], ["S", "2a", 0, 0.8315, 0.1164]], "relaxed_in": "r²SCAN+rVV10", "starting_structure": "a calculated one from the Alexandria database"}, "ground_state": {"method": "r²SCAN+rVV10", "program": "dft", "energy_above_hull_meV_per_atom": 29, "magnetic_order": "none"}, "notes_on_the_results": {"notes": ["The remaining notes are on the crystal's structure and ground state.", "Learned potentials relaxed some other structures of this formula and put them higher, and DFT didn't calculate them, so one may still be lower."]}, "run_times": {"this_property": ["r²SCAN+rVV10 single point with band energies, 6 runs (16 atoms, 24 k-points): from 16 s (bands at 36 k-points) to 52 s (bands at 320 k-points) on 16 vCPUs (AMD EPYC), summing to 3.5 min.", "BoltzTraP2, band interpolation and Boltzmann transport (16 atoms, 7 bands, 376 irreducible k-points): 15 s on 4 vCPUs (AMD EPYC).", "Together these used 57 vCPU-minutes."]}}